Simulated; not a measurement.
{"formula": "Zr4Ru2In5", "space_group": "P2/m", "property": "electric field gradients and quadrupole couplings", "method": {"name": "r²SCAN", "program": "dft", "known_error": "In our tests on 74 crystals, 83 quadrupole couplings of various elements lay typically 10% from the measured ones, and within 25% four times in five, though small ones can be far off."}, "notes": ["The gradients are for atoms at rest. Vzz is the tensor's principal value of largest size. A coupling is the size of eQVzz/h, for the isotope's tabulated quadrupole moment Q (Stone, IAEA, INDC(NDS)-0833, 2021). A site's number counts its element's sites in the structure's order.", "Spin–orbit coupling is left out, which can move the gradients at and beside In. In our tests it moved some heavy elements' by next to nothing, and Bi's in Bi₂Se₃ by over half."], "caution": "Some of these results are doubtful; see the notes after them.", "values": {"sites": {"Zr1": {"Vzz_1e21_V_per_m2": 3.57, "asymmetry": 0.96, "isotope": "91Zr", "quadrupole_coupling_size_MHz": 15.2, "highest_NQR_line_MHz": 4.05}, "Zr2": {"Vzz_1e21_V_per_m2": 6.38, "asymmetry": 0.57, "isotope": "91Zr", "quadrupole_coupling_size_MHz": 27.1, "highest_NQR_line_MHz": 7.71}, "Ru": {"Vzz_1e21_V_per_m2": 8.86, "asymmetry": 0.26, "isotope": "101Ru", "quadrupole_coupling_size_MHz": 98.6, "highest_NQR_line_MHz": 29.2}, "In1": {"Vzz_1e21_V_per_m2": -16.2, "asymmetry": 0.5, "Vzz_axis": "at 58° to its shortest bond (to In)", "isotope": "115In", "quadrupole_coupling_size_MHz": 302, "highest_NQR_line_MHz": 49.3}, "In2": {"Vzz_1e21_V_per_m2": -12.8, "asymmetry": 0.25, "Vzz_axis": "at 13° to its shortest bond (to Ru)", "isotope": "115In", "quadrupole_coupling_size_MHz": 239, "highest_NQR_line_MHz": 39.6}, "In3": {"Vzz_1e21_V_per_m2": -12.4, "asymmetry": 0.35, "Vzz_axis": "at 13° to its shortest bond (to Ru)", "isotope": "115In", "quadrupole_coupling_size_MHz": 231, "highest_NQR_line_MHz": 38.1}}}, "structure": {"cell": {"a": 7.627, "b": 3.271, "c": 9.381, "beta": 94.06}, "sites": [["Zr", "2m", 0.2913, 0, 0.5605], ["Zr", "2m", 0.316, 0, 0.1469], ["Ru", "2n", 0.4177, 0.5, 0.3576], ["In", "1b", 0, 0.5, 0], ["In", "2n", 0.0382, 0.5, 0.3297], ["In", "2n", 0.3387, 0.5, 0.8579]], "relaxed_in": "r²SCAN", "starting_structure": "a calculated one, made by putting other elements into a structure from the Materials Project or the Crystallography Open Database and relaxing it with the learned potential PET-OMat"}, "ground_state": {"method": "r²SCAN", "program": "dft", "energy_above_hull_meV_per_atom": 23, "magnetic_order": "none"}, "notes_on_the_results": {"notes": ["By Löwdin's projections, In1's p orbital along the axis of Vzz holds 0.88 electrons, and the two across it 0.65 each on average; In2's p orbital along the axis of Vzz holds 0.87 electrons, and the two across it 0.70 each on average; In3's p orbital along the axis of Vzz holds 0.85 electrons, and the two across it 0.71 each on average. These counts move charge from anions to cations, so they compare only between sites with like neighbours, and to about 0.03 electron. In our tests such counts followed large changes of a gradient, but not always those of about 10%.", "At Zr1, Zr2 and Ru, a coarser mesh of k-points may change the gradient by up to a quarter, or by 0.04 × 10²¹ V/m² where it is small.", "Where the asymmetry is near 1, Vzz's sign and axis say little."]}, "run_times": {"this_property": ["r²SCAN single point with electric field gradients, 2 runs (11 atoms): 13 s (400 k-points) and 15 s (780 k-points) on 16 vCPUs (AMD EPYC).", "r²SCAN single point (11 atoms, 400 k-points): 17 s on 16 vCPUs (AMD EPYC).", "Together these used 12 vCPU-minutes."]}}